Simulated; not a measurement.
{"formula": "KLiPaTe3", "space_group": "Cmcm", "property": "orbital make-up of the electronic states", "method": {"name": "r²SCAN+rVV10, with Löwdin's projections of the states", "program": "our DFT code", "known_error": "In our tests on 61 crystals, our DFT code and VASP agreed within 0.05 eV on a centre and 1 point on a share nine times in ten, but another choice of orbitals often changes a share by 10 to 60% of itself, and typically moves a centre by 0.1 eV, or by 0.3 for an early metal's d and 0.7 for a metal's p."}, "notes": ["Our DFT code projects the states on free atoms' orbitals, made orthogonal by Löwdin's method, and our own script averages over energy, so counts and shares are approximate.", "A shell's centre is the mean energy of the middle 80% of its filled states, over all its element's atoms, and its marks are the means around their 10% and 90% points. Its count includes its share of the bonds, so a formally empty shell has one too.", "Energies are from the valence-band top, and states are counted down to −12 eV, or −17 for K 3p, Pa 6d, Te 5s and Te 5p. A shell may have gaps between its marks, so its centre is a mean and needn't be a level. Weight in a distant band can pull a mark far out, and the centre too.", "In reality the 5f states of Pa are much changed by spin–orbit coupling and by correlation, which are left out, so their figures are only a rough guide.", "The shares of the highest filled and the lowest empty state are means over any states that are degenerate with them. Those within 0.3 eV can differ, since a flatter band nearby can outweigh that state.", "The rest of the states lies in shells that aren't named, such as most elements' outer s, or in no orbital, as between the atoms. Most metals' empty p shells aren't projected on, so their neighbours' counts and shares take in part of that weight.", "The d shell of Pa is wide enough to take in part of the neighbours' states, so its weight in the filled states can be too high.", "These states are calculated without spin–orbit coupling, which would split Te 5p.", "The remaining notes are on the crystal's structure and ground state.", "Few compounds of Pa have been made, so a missing competing phase is likelier than usual.", "A partly filled 5f shell has several states in r²SCAN, and a calculation can end in one that is up to 0.1 eV per atom above the lowest, with another gap and another ranking of the magnetic orders.", "With moments on an open 5f shell, the gap in r²SCAN+rVV10 was typically one to two thirds of HSE06's in our tests, both without spin–orbit coupling, which may narrow them.", "With spin–orbit coupling a gap in r²SCAN+rVV10 is usually too narrow, so it needn't be nearer the real one than the gap without.", "r²SCAN+rVV10 can choose the wrong magnetic order, or give one to a crystal that really has none."], "caution": "The crystal's structure or ground state is in some doubt; see the notes after the results.", "values": {"filled_shells": {"K 3p": {"electrons_per_atom": 6.0, "centre_eV": -14.44, "lower_mark_eV": -14.5, "upper_mark_eV": -14.4}, "Pa 6d": {"electrons_per_atom": 2.5, "centre_eV": null, "lower_mark_eV": null, "upper_mark_eV": -1.9}, "Pa 5f": {"electrons_per_atom": 1.8, "centre_eV": -0.7, "lower_mark_eV": -2.3, "upper_mark_eV": 0.0}, "Te 5s": {"electrons_per_atom": 1.7, "centre_eV": -10.74, "lower_mark_eV": -11.2, "upper_mark_eV": -9.8}, "Te 5p": {"electrons_per_atom": 4.6, "centre_eV": -2.32, "lower_mark_eV": -3.5, "upper_mark_eV": -1.4}}, "shares_within_0.3_eV_of_the_valence_band_top_percent": {"Pa 5f": 99, "Te 5p": 1}, "shares_within_0.3_eV_of_the_conduction_band_bottom_percent": {"Pa 5f": 83, "Pa 6d": 7, "Te 5p": 6, "Te 5s": 1, "the rest": 3}, "shares_of_the_highest_filled_state_percent": {"Pa 5f": 99, "Te 5p": 1}, "shares_of_the_lowest_empty_state_percent": {"Pa 5f": 81, "Pa 6d": 12, "Te 5p": 3, "Te 5s": 1, "the rest": 3}}, "structure": {"cell": {"a": 4.519, "b": 15.051, "c": 11.725}, "sites": [["K", "4c", 0, 0.2527, 0.25], ["Li", "4c", 0, 0.5343, 0.25], ["Pa", "4a", 0, 0, 0], ["Te", "4c", 0, 0.932, 0.25], ["Te", "8f", 0, 0.366, 0.5551]], "relaxed_in": "r²SCAN+rVV10", "starting_structure": "a calculated one from the Open Quantum Materials Database"}, "ground_state": {"method": "r²SCAN+rVV10", "program": "our DFT code", "energy_above_hull_meV_per_atom": 0, "magnetic_order": "antiferromagnetic"}, "notes_on_the_results": {"notes": ["Part of Pa 6d lies far down, among the s bands, which pull its lower mark down to −10.7 eV, and can pull its centre too, which comes out at −3.61 eV, so neither is given as a value.", "The highest energy at which K 3p holds most of the states is −14.40 eV, and the next band begins 2.85 eV above that.", "The remaining notes are on the crystal's structure and ground state.", "The ground state's moments on protactinium are the spins alone, without the orbital moments that spin–orbit coupling brings. The real moments on protactinium, and their order, may be quite different, or they may vanish.", "The ground state's band edges weren't searched for again with spin–orbit coupling, so its gap with that may be too wide."]}, "run_times": {"this_property": ["Our DFT code, r²SCAN+rVV10 single point with density of states (24 atoms, 48 k-points, 280-point k-mesh for the density of states, spin-polarised): 11 min on 16 vCPUs (Intel Xeon)."]}}